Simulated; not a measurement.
{"material": "amorphous Ti₀.₆Y₀.₄O₁.₈ on SiGe", "family": "amorphous insulators on silicon, germanium and other cubic channels", "design": {"channel": "SiGe", "host": "Ti", "guest": "Y", "share": 0.4, "nitrogen": 0}, "what": "one periodic stack of amorphous Ti₀.₆Y₀.₄O₁.₈ and SiGe(001), with two interfaces", "formula": "Ti24Y16Ge44O88Si44", "method": "A stack is periodic, with two abrupt interfaces on SiGe(001), and has no native oxide, interlayer, hydrogen or fixed charge. The insulator has just enough extra anions to take the electrons of the faces' cut bonds. The channel is an unstrained, ordered cell of eight atoms, and not a random alloy. The insulator was melted and quenched between the faces by the learned potential PET-MAD, with every mass set to 25 u, under restraints that keep the channel whole, its back bonds free of anions, the anions apart and the film unpolarised. Then r²SCAN relaxed it for up to about eight steps at one k-point, with the channel's inner planes held, and lined up the two sides by the potentials at their atoms. The insulator's edges are medians over 6 cells of the glass alone, which PET-MAD quenched and r²SCAN relaxed. They are from PBE0 with 1/ε∞ of exact exchange, in one snapshot of PET-MAD's zero-point and 300 K vibrations. The channel's edges are HSE06's at r²SCAN's lattice, with the valence edge raised as spin–orbit coupling raises r²SCAN's. The code is our DFT code, but for the channel's lattice and spin–orbit shift and the glass's ε∞, which are VASP's.", "check_against_measurements": {"summary": "This method failed its check, against internal photoemission from one group on 12 channels and photoemission from seven groups on silicon. Between channels, a change in the insulator's conduction edge over the channel's valence edge was 0.68 eV off (root mean square), where 0.5 was allowed and predicting no change gives 0.70. A change of insulator was 0.69 eV off for electrons, against 0.64, and 0.87 for holes, against 0.92. Without silica, both were about twice as far off as predicting no change. Against internal photoemission, the conduction edges of insulators other than silica lay 0.5 eV too low on silicon, on average, and 0.5 eV too high on germanium. Barriers for holes were 0.7 eV too high on average, and Al₂O₃'s and HfO₂'s on silicon 0.9 to 2.3 eV too high. Nine of the alloy channels weren't compared, SiGe among them. The channel's gap, which the barrier for electrons subtracts, is unchecked, as are the density, the permittivity and the bonds.", "properties": {}}, "caveats": ["The potential feels no long-range field, and it sets where the ions near the interface end up, and so the interface's dipole. Melting eight pairs again in r²SCAN moved their mean barriers by up to 0.7 eV, and the standard errors leave that out.", "A stack has a gap if r²SCAN gives it over 0.3 eV at its one k-point. The others are averaged in, and the mean is unsound if they are the majority.", "By our own rule, a cell is partly crystallised if its cations' strongest Bragg peak is over half a perfect crystal's. Glassy ones have 0.15 to 0.4 of it, and some lie between.", "The hybrid's gaps of these glasses can miss those of real films by about 2 eV either way. Silica's is 9.9 eV against a measured 8.9 (Afanas'ev and Stesmans, 2000)."], "this_stack": {"electron_barrier_ev": 1.092, "hole_barrier_ev": 3.112, "r2scan_gap_at_one_k_point_ev": 1.06}, "mean_of_all_stacks": {"electron_barrier_ev": 1.137, "hole_barrier_ev": 3.067, "percent_with_a_gap": 80.0}, "partly_crystallised": false, "strongest_bragg_peak_of_the_cations": 0.23, "mean_atom_of_the_channel_faces": {"bonds_to_insulator_anions": 2.062, "bonds_to_insulator_cations": 0.062, "bonds_along_the_face": 0.0, "share_with_under_four_bonds": 0.0}, "largest_force_left_ev_angstrom": 0.144, "quench_ps": 14.1, "structure_from_learned_potential": {"lattice_angstrom": [[11.106, 0.0, 0.0], [0.0, 11.106, 0.0], [0.0, 0.0, 30.164]], "sites_fractional": [["Si", 0.0332, 0.0199, 0.4666], ["Ge", 0.2371, 0.2431, 0.4666], ["Si", 0.9783, 0.4862, 0.4578], ["Ge", 0.277, 0.7639, 0.4586], ["Si", 0.4779, 0.9827, 0.4614], ["Ge", 0.7806, 0.2749, 0.4636], ["Si", 0.5224, 0.5148, 0.4555], ["Ge", 0.7296, 0.7262, 0.4577], ["Si", 0.1203, 0.3756, 0.4163], ["Ge", 0.3773, 0.1272, 0.4169], ["Si", 0.1221, 0.8761, 0.4175], ["Ge", 0.387, 0.6248, 0.4102], ["Si", 0.6289, 0.3721, 0.4148], ["Ge", 0.8901, 0.1217, 0.4186], ["Si", 0.6193, 0.8782, 0.4161], ["Ge", 0.8721, 0.6192, 0.4111], ["Si", 0.0044, 0.2494, 0.3692], ["Ge", 0.2463, 0.0016, 0.3698], ["Si", 0.0033, 0.7495, 0.3699], ["Ge", 0.2457, 0.5007, 0.3694], ["Si", 0.5034, 0.2483, 0.37], ["Ge", 0.7494, 0.0039, 0.3714], ["Si", 0.5071, 0.7548, 0.3668], ["Ge", 0.7447, 0.4968, 0.3663], ["Si", 0.1223, 0.125, 0.3222], ["Ge", 0.3778, 0.375, 0.3222], ["Si", 0.1223, 0.625, 0.3222], ["Ge", 0.3778, 0.875, 0.3222], ["Si", 0.6223, 0.125, 0.3222], ["Ge", 0.8778, 0.375, 0.3222], ["Si", 0.6223, 0.625, 0.3222], ["Ge", 0.8778, 0.875, 0.3222], ["Si", 0.0027, 0.0, 0.2761], ["Ge", 0.2472, 0.25, 0.2761], ["Si", 0.0027, 0.5, 0.2761], ["Ge", 0.2472, 0.75, 0.2761], ["Si", 0.5027, 0.0, 0.2761], ["Ge", 0.7472, 0.25, 0.2761], ["Si", 0.5027, 0.5, 0.2761], ["Ge", 0.7472, 0.75, 0.2761], ["Si", 0.1223, 0.375, 0.2301], ["Ge", 0.3778, 0.125, 0.2301], ["Si", 0.1223, 0.875, 0.2301], ["Ge", 0.3778, 0.625, 0.2301], ["Si", 0.6223, 0.375, 0.2301], ["Ge", 0.8778, 0.125, 0.2301], ["Si", 0.6223, 0.875, 0.2301], ["Ge", 0.8778, 0.625, 0.2301], ["Si", 0.0027, 0.25, 0.1841], ["Ge", 0.2472, 0.0, 0.1841], ["Si", 0.0027, 0.75, 0.1841], ["Ge", 0.2472, 0.5, 0.1841], ["Si", 0.5027, 0.25, 0.1841], ["Ge", 0.7472, 0.0, 0.1841], ["Si", 0.5027, 0.75, 0.1841], ["Ge", 0.7472, 0.5, 0.1841], ["Si", 0.1223, 0.125, 0.1381], ["Ge", 0.3778, 0.375, 0.1381], ["Si", 0.1223, 0.625, 0.1381], ["Ge", 0.3778, 0.875, 0.1381], ["Si", 0.6223, 0.125, 0.1381], ["Ge", 0.8778, 0.375, 0.1381], ["Si", 0.6223, 0.625, 0.1381], ["Ge", 0.8778, 0.875, 0.1381], ["Si", 0.0053, 0.9976, 0.0914], ["Ge", 0.2523, 0.2467, 0.0905], ["Si", 0.0032, 0.5034, 0.0912], ["Ge", 0.2528, 0.7436, 0.0915], ["Si", 0.4989, 0.0052, 0.0929], ["Ge", 0.7486, 0.2479, 0.0892], ["Si", 0.5039, 0.4977, 0.0886], ["Ge", 0.7482, 0.7474, 0.0898], ["Si", 0.1296, 0.3815, 0.0463], ["Ge", 0.4028, 0.1453, 0.0438], ["Si", 0.1309, 0.8739, 0.0472], ["Ge", 0.3799, 0.6214, 0.0408], ["Si", 0.6201, 0.3698, 0.0402], ["Ge", 0.8899, 0.1251, 0.0435], ["Si", 0.6105, 0.8728, 0.0481], ["Ge", 0.8916, 0.6352, 0.042], ["Si", 0.9986, 0.2762, 0.0003], ["Ge", 0.273, 0.9992, 0.0062], ["Si", 0.0426, 0.7384, 0.9962], ["Ge", 0.2365, 0.5095, 0.9906], ["Si", 0.5591, 0.2432, 0.9779], ["Ge", 0.7336, 0.0042, 0.0043], ["Si", 0.4724, 0.7776, 0.9975], ["Ge", 0.7741, 0.4885, 0.9976], ["O", 0.5878, 0.2188, 0.6602], ["O", 0.1923, 0.8938, 0.8431], ["O", 0.5805, 0.0322, 0.7305], ["Y", 0.8693, 0.3312, 0.9123], ["O", 0.5208, 0.2694, 0.5717], ["O", 0.1211, 0.0075, 0.7717], ["O", 0.5486, 0.5835, 0.8799], ["O", 0.9807, 0.961, 0.5102], ["O", 0.0824, 0.2685, 0.7655], ["O", 0.4134, 0.3731, 0.7477], ["O", 0.5298, 0.7251, 0.9528], ["O", 0.2324, 0.0515, 0.9524], ["Ti", 0.2456, 0.3405, 0.7604], ["O", 0.2607, 0.6864, 0.5109], ["O", 0.981, 0.3572, 0.6492], ["O", 0.2762, 0.5329, 0.5744], ["O", 0.9023, 0.8722, 0.7747], ["O", 0.134, 0.6334, 0.9794], ["Ti", 0.5095, 0.4973, 0.73], ["O", 0.7831, 0.515, 0.9375], ["O", 0.0801, 0.4291, 0.5595], ["Ti", 0.2029, 0.0962, 0.7215], ["O", 0.1595, 0.5545, 0.6549], ["O", 0.5921, 0.4338, 0.6829], ["O", 0.7361, 0.9682, 0.863], ["O", 0.8148, 0.1663, 0.6918], ["O", 0.5833, 0.1469, 0.8646], ["Ti", 0.0489, 0.8616, 0.8124], ["Y", 0.3175, 0.9197, 0.9041], ["Y", 0.3402, 0.5363, 0.8663], ["O", 0.4503, 0.47, 0.4979], ["O", 0.1679, 0.6105, 0.8313], ["O", 0.5246, 0.9327, 0.9048], ["O", 0.3251, 0.0116, 0.6986], ["Y", 0.6028, 0.013, 0.8039], ["Ti", 0.6579, 0.0392, 0.9097], ["O", 0.2676, 0.453, 0.9369], ["Ti", 0.2287, 0.3465, 0.577], ["O", 0.8295, 0.3981, 0.7238], ["O", 0.421, 0.3585, 0.8681], ["Ti", 0.5544, 0.2973, 0.8882], ["O", 0.7776, 0.8447, 0.601], ["O", 0.6216, 0.1056, 0.9767], ["Y", 0.8873, 0.3409, 0.5713], ["O", 0.6392, 0.2754, 0.751], ["Ti", 0.9497, 0.795, 0.7191], ["O", 0.061, 0.0927, 0.6872], ["O", 0.2241, 0.3833, 0.8188], ["Y", 0.7232, 0.7059, 0.7763], ["O", 0.2678, 0.2915, 0.5218], ["Ti", 0.6059, 0.1551, 0.5454], ["O", 0.3155, 0.0893, 0.868], ["O", 0.5964, 0.8019, 0.8251], ["Y", 0.8781, 0.8491, 0.901], ["Ti", 0.9978, 0.5764, 0.8358], ["O", 0.4105, 0.591, 0.6933], ["Y", 0.4447, 0.621, 0.5442], ["O", 0.8927, 0.2693, 0.8357], ["Ti", 0.715, 0.3004, 0.7002], ["O", 0.7199, 0.3863, 0.6053], ["O", 0.8701, 0.6572, 0.721], ["Ti", 0.2714, 0.0328, 0.8144], ["O", 0.3092, 0.1579, 0.7748], ["O", 0.3847, 0.6042, 0.7964], ["O", 0.6344, 0.5356, 0.7675], ["Ti", 0.0251, 0.2033, 0.6409], ["O", 0.6416, 0.0436, 0.5866], ["O", 0.0475, 0.5782, 0.4909], ["Y", 0.6918, 0.0214, 0.6694], ["Ti", 0.1397, 0.586, 0.5419], ["O", 0.0663, 0.6993, 0.5777], ["Ti", 0.1496, 0.7036, 0.6351], ["O", 0.9695, 0.9842, 0.8515], ["O", 0.0516, 0.2546, 0.9512], ["O", 0.9772, 0.4792, 0.7882], ["O", 0.8027, 0.5815, 0.8316], ["O", 0.0788, 0.7373, 0.7658], ["Ti", 0.221, 0.6391, 0.7731], ["O", 0.4974, 0.5304, 0.607], ["O", 0.4096, 0.9431, 0.8038], ["Y", 0.4105, 0.8211, 0.6919], ["O", 0.8031, 0.7554, 0.5067], ["Ti", 0.5677, 0.3704, 0.62], ["O", 0.1905, 0.4993, 0.7409], ["O", 0.9766, 0.7453, 0.8497], ["O", 0.3096, 0.7307, 0.6327], ["O", 0.8062, 0.1468, 0.9056], ["O", 0.537, 0.0641, 0.5007], ["Y", 0.7708, 0.3962, 0.7945], ["Ti", 0.3464, 0.5324, 0.6394], ["Y", 0.458, 0.1859, 0.7162], ["O", 0.251, 0.2469, 0.7036], ["O", 0.1601, 0.2244, 0.6047], ["O", 0.755, 0.9403, 0.9504], ["O", 0.8808, 0.3629, 0.9888], ["Ti", 0.5536, 0.7629, 0.8913], ["O", 0.6134, 0.6197, 0.4754], ["Ti", 0.0635, 0.3197, 0.8258], ["O", 0.7859, 0.0968, 0.7936], ["Y", 0.0021, 0.4778, 0.7101], ["O", 0.851, 0.9176, 0.6965], ["O", 0.5422, 0.7853, 0.5523], ["Y", 0.2449, 0.2349, 0.9171], ["Y", 0.9154, 0.826, 0.5535], ["O", 0.1293, 0.1253, 0.4774], ["O", 0.9933, 0.8114, 0.955], ["O", 0.3653, 0.8724, 0.9808], ["Ti", 0.6208, 0.8712, 0.5914], ["O", 0.7225, 0.7267, 0.8959], ["O", 0.9228, 0.1693, 0.5973], ["Y", 0.9227, 0.0652, 0.7417], ["O", 0.5415, 0.7627, 0.7464], ["O", 0.6497, 0.3143, 0.9428], ["Ti", 0.8574, 0.1019, 0.8484], ["O", 0.306, 0.7768, 0.7539], ["O", 0.0672, 0.7913, 0.674], ["Ti", 0.4406, 0.7677, 0.7957], ["O", 0.3423, 0.3736, 0.6301], ["O", 0.0049, 0.4535, 0.8743], ["O", 0.889, 0.3912, 0.486], ["O", 0.689, 0.3892, 0.8644], ["O", 0.3935, 0.7493, 0.8695], ["O", 0.1094, 0.2109, 0.8634], ["O", 0.7424, 0.2351, 0.5202], ["Ti", 0.7078, 0.5609, 0.8841], ["O", 0.3801, 0.8819, 0.4768], ["O", 0.4459, 0.2366, 0.9432], ["O", 0.5578, 0.8741, 0.6472]]}, "structure_after_r2scan": {"lattice_angstrom": [[11.106, 0.0, 0.0], [0.0, 11.106, 0.0], [0.0, 0.0, 30.164]], "sites_fractional": [["Si", 0.0269, 0.0195, 0.4652], ["Ge", 0.2245, 0.2455, 0.4674], ["Si", 0.9725, 0.4868, 0.4572], ["Ge", 0.2759, 0.7658, 0.4589], ["Si", 0.4716, 0.9839, 0.4603], ["Ge", 0.7772, 0.2741, 0.4623], ["Si", 0.5204, 0.5155, 0.4566], ["Ge", 0.7236, 0.7296, 0.4593], ["Si", 0.1163, 0.377, 0.4163], ["Ge", 0.3706, 0.1318, 0.4179], ["Si", 0.1203, 0.8744, 0.418], ["Ge", 0.3844, 0.6252, 0.4113], ["Si", 0.6252, 0.3722, 0.4154], ["Ge", 0.8855, 0.1227, 0.4177], ["Si", 0.6158, 0.8784, 0.4163], ["Ge", 0.8669, 0.6239, 0.4121], ["Si", 0.0026, 0.2493, 0.3687], ["Ge", 0.2446, 0.0009, 0.3699], ["Si", 0.0019, 0.7492, 0.3696], ["Ge", 0.2451, 0.4999, 0.3692], ["Si", 0.5011, 0.2476, 0.3698], ["Ge", 0.7471, 0.0018, 0.3707], ["Si", 0.505, 0.7533, 0.3669], ["Ge", 0.7437, 0.4965, 0.3665], ["Si", 0.1223, 0.125, 0.3222], ["Ge", 0.3778, 0.375, 0.3222], ["Si", 0.1223, 0.625, 0.3222], ["Ge", 0.3778, 0.875, 0.3222], ["Si", 0.6223, 0.125, 0.3222], ["Ge", 0.8778, 0.375, 0.3222], ["Si", 0.6223, 0.625, 0.3222], ["Ge", 0.8778, 0.875, 0.3222], ["Si", 0.0027, 0.0, 0.2761], ["Ge", 0.2472, 0.25, 0.2761], ["Si", 0.0027, 0.5, 0.2761], ["Ge", 0.2472, 0.75, 0.2761], ["Si", 0.5027, 0.0, 0.2761], ["Ge", 0.7472, 0.25, 0.2761], ["Si", 0.5027, 0.5, 0.2761], ["Ge", 0.7472, 0.75, 0.2761], ["Si", 0.1223, 0.375, 0.2301], ["Ge", 0.3778, 0.125, 0.2301], ["Si", 0.1223, 0.875, 0.2301], ["Ge", 0.3778, 0.625, 0.2301], ["Si", 0.6223, 0.375, 0.2301], ["Ge", 0.8778, 0.125, 0.2301], ["Si", 0.6223, 0.875, 0.2301], ["Ge", 0.8778, 0.625, 0.2301], ["Si", 0.0027, 0.25, 0.1841], ["Ge", 0.2472, 0.0, 0.1841], ["Si", 0.0027, 0.75, 0.1841], ["Ge", 0.2472, 0.5, 0.1841], ["Si", 0.5027, 0.25, 0.1841], ["Ge", 0.7472, 0.0, 0.1841], ["Si", 0.5027, 0.75, 0.1841], ["Ge", 0.7472, 0.5, 0.1841], ["Si", 0.1223, 0.125, 0.1381], ["Ge", 0.3778, 0.375, 0.1381], ["Si", 0.1223, 0.625, 0.1381], ["Ge", 0.3778, 0.875, 0.1381], ["Si", 0.6223, 0.125, 0.1381], ["Ge", 0.8778, 0.375, 0.1381], ["Si", 0.6223, 0.625, 0.1381], ["Ge", 0.8778, 0.875, 0.1381], ["Si", 0.0042, 0.9974, 0.0918], ["Ge", 0.253, 0.2462, 0.091], ["Si", 0.0023, 0.5034, 0.0918], ["Ge", 0.2523, 0.7439, 0.0918], ["Si", 0.4986, 0.005, 0.0932], ["Ge", 0.7492, 0.2475, 0.0898], ["Si", 0.5032, 0.4975, 0.0893], ["Ge", 0.7483, 0.747, 0.0907], ["Si", 0.1287, 0.3796, 0.0477], ["Ge", 0.4016, 0.1434, 0.043], ["Si", 0.1292, 0.8739, 0.0476], ["Ge", 0.3791, 0.6201, 0.0412], ["Si", 0.6199, 0.3698, 0.0411], ["Ge", 0.8877, 0.1228, 0.0431], ["Si", 0.6102, 0.8711, 0.0489], ["Ge", 0.8895, 0.6349, 0.0425], ["Si", 0.9971, 0.2751, 0.0023], ["Ge", 0.2728, 0.9956, 0.0071], ["Si", 0.0402, 0.737, 0.9983], ["Ge", 0.2325, 0.5082, 0.9928], ["Si", 0.5552, 0.2401, 0.9814], ["Ge", 0.7305, 0.0028, 0.0057], ["Si", 0.4725, 0.7764, 0.999], ["Ge", 0.7737, 0.4861, 0.9999], ["O", 0.5972, 0.217, 0.6611], ["O", 0.194, 0.8861, 0.8433], ["O", 0.5889, 0.0307, 0.7315], ["Y", 0.8656, 0.3288, 0.9145], ["O", 0.5205, 0.2639, 0.5742], ["O", 0.1254, 0.0023, 0.772], ["O", 0.5466, 0.5792, 0.8818], ["O", 0.9699, 0.9668, 0.5095], ["O", 0.0828, 0.257, 0.768], ["O", 0.4126, 0.3658, 0.7483], ["O", 0.5301, 0.7239, 0.954], ["O", 0.2341, 0.0487, 0.953], ["Ti", 0.2437, 0.3321, 0.7613], ["O", 0.2531, 0.687, 0.5112], ["O", 0.9582, 0.3564, 0.6557], ["O", 0.2522, 0.5401, 0.577], ["O", 0.9071, 0.8728, 0.7759], ["O", 0.1325, 0.633, 0.9811], ["Ti", 0.5025, 0.493, 0.7305], ["O", 0.7795, 0.5135, 0.9395], ["O", 0.0489, 0.4477, 0.5617], ["Ti", 0.2037, 0.0903, 0.7205], ["O", 0.1322, 0.5646, 0.6579], ["O", 0.5917, 0.4304, 0.6843], ["O", 0.7365, 0.9661, 0.8645], ["O", 0.827, 0.1716, 0.6965], ["O", 0.5823, 0.1451, 0.8675], ["Ti", 0.0503, 0.853, 0.814], ["Y", 0.3169, 0.9173, 0.9046], ["Y", 0.3369, 0.5325, 0.8685], ["O", 0.4496, 0.4673, 0.4991], ["O", 0.1656, 0.6041, 0.8321], ["O", 0.5241, 0.9283, 0.9046], ["O", 0.3284, 0.0055, 0.6987], ["Y", 0.6051, 0.0085, 0.8046], ["Ti", 0.656, 0.0356, 0.9114], ["O", 0.2643, 0.4518, 0.9388], ["Ti", 0.1791, 0.3467, 0.5778], ["O", 0.82, 0.4065, 0.7276], ["O", 0.4166, 0.3553, 0.8715], ["Ti", 0.5515, 0.2943, 0.8918], ["O", 0.7715, 0.8583, 0.6061], ["O", 0.6182, 0.102, 0.9779], ["Y", 0.882, 0.324, 0.5696], ["O", 0.6395, 0.2697, 0.7536], ["Ti", 0.9489, 0.7986, 0.7202], ["O", 0.0589, 0.094, 0.6882], ["O", 0.2232, 0.3769, 0.8198], ["Y", 0.7169, 0.6968, 0.7755], ["O", 0.2385, 0.3005, 0.5233], ["Ti", 0.6013, 0.1516, 0.5446], ["O", 0.3105, 0.0854, 0.8678], ["O", 0.5951, 0.7966, 0.8243], ["Y", 0.8764, 0.8465, 0.9026], ["Ti", 0.9942, 0.572, 0.8367], ["O", 0.3955, 0.5763, 0.6937], ["Y", 0.4284, 0.6079, 0.5472], ["O", 0.8913, 0.2664, 0.8377], ["Ti", 0.7141, 0.3021, 0.7037], ["O", 0.7192, 0.3955, 0.6017], ["O", 0.8667, 0.6607, 0.7213], ["Ti", 0.2722, 0.0262, 0.8138], ["O", 0.3134, 0.1512, 0.7751], ["O", 0.3814, 0.599, 0.798], ["O", 0.6258, 0.5287, 0.7698], ["Ti", 0.9716, 0.1986, 0.6491], ["O", 0.6254, 0.0363, 0.5848], ["O", 0.0363, 0.5821, 0.4908], ["Y", 0.7063, 0.0263, 0.6646], ["Ti", 0.125, 0.5986, 0.5419], ["O", 0.0571, 0.7159, 0.5781], ["Ti", 0.1386, 0.7121, 0.6359], ["O", 0.9714, 0.9799, 0.8527], ["O", 0.0517, 0.2525, 0.9536], ["O", 0.9759, 0.4715, 0.7897], ["O", 0.8001, 0.577, 0.8321], ["O", 0.0762, 0.7292, 0.767], ["Ti", 0.2198, 0.6307, 0.774], ["O", 0.4701, 0.5031, 0.61], ["O", 0.4108, 0.9372, 0.804], ["Y", 0.4072, 0.8144, 0.6919], ["O", 0.7866, 0.7655, 0.5102], ["Ti", 0.5743, 0.3658, 0.6204], ["O", 0.1868, 0.4904, 0.7419], ["O", 0.9758, 0.7413, 0.8514], ["O", 0.3, 0.7257, 0.6352], ["O", 0.8079, 0.1422, 0.9078], ["O", 0.5296, 0.0652, 0.5001], ["Y", 0.7656, 0.3908, 0.7978], ["Ti", 0.3175, 0.5211, 0.6406], ["Y", 0.4613, 0.1746, 0.7169], ["O", 0.255, 0.2395, 0.7048], ["O", 0.0759, 0.232, 0.5956], ["O", 0.7524, 0.9376, 0.9519], ["O", 0.88, 0.3615, 0.9901], ["Ti", 0.5513, 0.7581, 0.8929], ["O", 0.6126, 0.6184, 0.4762], ["Ti", 0.0621, 0.3165, 0.8274], ["O", 0.7865, 0.0937, 0.7963], ["Y", 0.9934, 0.4859, 0.7116], ["O", 0.8537, 0.9226, 0.6985], ["O", 0.534, 0.7626, 0.5612], ["Y", 0.243, 0.2321, 0.9186], ["Y", 0.9033, 0.8389, 0.5549], ["O", 0.1248, 0.1218, 0.478], ["O", 0.9896, 0.8076, 0.9564], ["O", 0.365, 0.8695, 0.9819], ["Ti", 0.612, 0.8661, 0.5943], ["O", 0.7207, 0.7242, 0.8963], ["O", 0.8561, 0.1567, 0.6102], ["Y", 0.9282, 0.0642, 0.7464], ["O", 0.5371, 0.7501, 0.7455], ["O", 0.6484, 0.3092, 0.9454], ["Ti", 0.8593, 0.0984, 0.8511], ["O", 0.3037, 0.7708, 0.7548], ["O", 0.0695, 0.8063, 0.6763], ["Ti", 0.4386, 0.7619, 0.7958], ["O", 0.2762, 0.3688, 0.6306], ["O", 0.0014, 0.4524, 0.876], ["O", 0.8852, 0.3887, 0.4849], ["O", 0.6887, 0.3859, 0.8677], ["O", 0.3916, 0.7444, 0.871], ["O", 0.1037, 0.21, 0.8664], ["O", 0.7412, 0.2274, 0.5192], ["Ti", 0.7063, 0.558, 0.8858], ["O", 0.3772, 0.883, 0.4787], ["O", 0.4439, 0.2364, 0.9453], ["O", 0.5562, 0.8798, 0.6503]]}, "definitions": "The barrier for holes is the channel's valence edge less the insulator's, and that for electrons is the insulator's conduction edge less the channel's. By our own rule, the glass's valence edge passes over one filled level for every 20 anions, which in oxides usually puts it 0.2 to 0.7 eV under the highest, and with nitrogen can put it further. Its conduction edge passes over up to as many empty levels that are spread over fewer than ten atoms.", "run_times": ["r²SCAN and HSE06 on the channel's crystal in our DFT code (8 atoms): 40 s on 16 vCPUs (AMD EPYC).", "melt, quench and vibrations of the glass with PET-MAD, 6 runs (98 atoms): 1,936 to 2,183 s each on 4 vCPUs (AMD EPYC).", "r²SCAN relaxation of the glass in our DFT code, 6 runs (98 atoms): 217 to 572 s each on 16 vCPUs (AMD EPYC, Intel Xeon).", "levels of the glass in our DFT code, once with HSE06 and twice with dielectric-dependent PBE0, 6 runs (98 atoms): 278 to 451 s each on 16 vCPUs (AMD EPYC).", "melt and quench of the insulator on the channel with PET-MAD, 10 runs (216 atoms): 794 to 1,405 s each on 16 vCPUs (AMD EPYC).", "r²SCAN relaxation of the stack in our DFT code, 10 runs (216 atoms): 167 to 406 s each on 16 vCPUs (AMD EPYC, Intel Xeon)."]}